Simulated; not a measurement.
{"formula": "Cs2PbHgF6", "space_group": "Fm-3m", "property": "effective masses", "method": {"name": "r²SCAN without spin–orbit coupling or phonons, as the bare bands' conductivity masses, averaged over each edge's carriers at 300 K", "program": "The DFT code and BoltzTraP2 26.3.1", "known_error": "In our tests against HSE06 with spin–orbit coupling, r²SCAN's mean masses were 8% off for the electrons of 12 semiconductors and 13% off for the holes of nine, which were mostly too light."}, "notes": ["The distance to the next band is the least at one k-point, among the states within 0.1 eV of the edge.", "Spin–orbit coupling on its heavy atoms can change the masses markedly.", "The remaining notes are on the crystal's structure and ground state.", "Without spin–orbit coupling, the gap in r²SCAN of a halide of Tl or Pb is typically about 10% too narrow.", "With spin–orbit coupling a gap in r²SCAN is usually too narrow, so it needn't be nearer the real one than the gap without."], "structure": {"cell": {"a": 9.41}, "sites": [["Cs", "8c", 0.25, 0.25, 0.25], ["Pb", "4a", 0, 0, 0], ["Hg", "4b", 0.5, 0.5, 0.5], ["F", "24e", 0.2555, 0, 0]], "relaxed_in": "r²SCAN", "starting_structure": "a calculated one from the Open Quantum Materials Database"}, "values": {"electron_mass_mₑ": 0.64, "electron_density_of_states_mass_mₑ": 1.6, "effective_density_of_conduction_states_at_300_K_per_cm3": 4.9e+19, "conduction_bottom_at": "L", "distance_to_the_next_conduction_band_eV": 2.98, "hole_mass_mₑ": 0.77, "hole_density_of_states_mass_mₑ": 2.2, "effective_density_of_valence_states_at_300_K_per_cm3": 8.3e+19, "valence_top_at": "X", "distance_to_the_next_valence_band_eV": 1.41}, "ground_state": {"method": "r²SCAN", "program": "dft", "energy_above_hull_meV_per_atom": 3, "magnetic_order": "none"}, "run_times": {"this_property": ["r²SCAN single point with band energies, 3 runs (10 atoms, 4×4×4 k-mesh): from 8 s (bands at 20 k-points) to 14 s (bands at 56 k-points) on 4 vCPUs, summing to 31 s.", "r²SCAN single point with band energies, 3 runs (10 atoms, 4×4×4 k-mesh): from 6 s to 10 s (both of those: bands at 320 k-points) on 16 vCPUs, summing to 25 s.", "BoltzTraP2, band interpolation and Boltzmann transport (10 atoms, 2 bands, 343 irreducible k-points): 10 s on 4 vCPUs (Intel Xeon).", "Together these used 9.4 vCPU-minutes."]}}